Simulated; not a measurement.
{"formula": "Ti2MoGe2", "space_group": "P4/mbm", "property": "electric field gradients and quadrupole couplings", "method": {"name": "r²SCAN", "program": "dft", "known_error": "In our tests on 74 crystals, 83 quadrupole couplings of various elements lay typically 10% from the measured ones, and within 25% four times in five, though small ones can be far off."}, "notes": ["The gradients are for atoms at rest. Vzz is the tensor's principal value of largest size. A coupling is the size of eQVzz/h, for the isotope's tabulated quadrupole moment Q (Stone, IAEA, INDC(NDS)-0833, 2021)."], "caution": "Some of these results are doubtful; see the notes after them.", "structure": {"cell": {"a": 6.64, "c": 3.528}, "sites": [["Ti", "4g", 0.1708, 0.6708, 0], ["Mo", "2b", 0, 0, 0.5], ["Ge", "4h", 0.3674, 0.8674, 0.5]], "relaxed_in": "r²SCAN", "starting_structure": "a calculated one from the Open Quantum Materials Database"}, "values": {"sites": {"Ti": {"Vzz_1e21_V_per_m2": -1.68, "asymmetry": 0.84, "Vzz_axis": "at right angles to c", "isotope": "49Ti", "quadrupole_coupling_size_MHz": 10.0, "highest_NQR_line_MHz": 1.98}, "Mo": {"Vzz_1e21_V_per_m2": 1.33, "asymmetry": 0.0, "isotope": "95Mo", "quadrupole_coupling_size_MHz": 0.707, "highest_NQR_line_MHz": 0.212}, "Ge": {"Vzz_1e21_V_per_m2": 6.66, "asymmetry": 0.75, "isotope": "73Ge", "quadrupole_coupling_size_MHz": 31.6, "highest_NQR_line_MHz": 5.02}}}, "ground_state": {"method": "r²SCAN", "program": "dft", "energy_above_hull_meV_per_atom": 0, "magnetic_order": "none"}, "notes_on_the_results": {"notes": ["At Mo and Ge, a coarser mesh of k-points may change the gradient by up to a quarter, or by 0.04 × 10²¹ V/m² where it is small.", "Where the asymmetry is near 1, Vzz's sign and axis say little."]}, "run_times": {"this_property": ["r²SCAN single point with electric field gradients (10 atoms, 2,548 k-points): 17 s on 16 vCPUs (AMD EPYC).", "r²SCAN single point with electric field gradients (10 atoms, 1,176 k-points): 31 s on 4 vCPUs (AMD EPYC).", "Together these used 6.6 vCPU-minutes."]}}